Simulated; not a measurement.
{"formula": "Ca2Cu2Sn3", "space_group": "C2/m", "property": "plasma frequency and Fermi velocity", "method": {"name": "r²SCAN", "program": "The DFT code and BoltzTraP2 26.3.1", "known_error": "In our tests on 28 metals, its plasma frequencies missed the measured ones by 13% in the median and were mostly too high, most of all in the magnets Fe and FeSn, at 1.7 and 2.6 times the measured."}, "notes": ["BoltzTraP2 interpolated the bands from 2732 irreducible k-points. The sums over the Fermi surface are at 300 K, without spin–orbit coupling. The plasma frequency is Drude's, unscreened. All electrons are taken to have one mean free path λ, which isn't calculated. Correlations that make electrons heavier are left out."], "structure": {"cell": {"a": 10.875, "b": 4.239, "c": 7.583, "beta": 113.97}, "sites": [["Ca", "4i", 0.3517, 0, 0.2061], ["Cu", "4i", 0.3558, 0, 0.7587], ["Sn", "2a", 0, 0, 0], ["Sn", "4i", 0.1237, 0, 0.4528]], "relaxed_in": "r²SCAN", "starting_structure": "a calculated one from the Alexandria database"}, "values": {"plasma_frequency_eV": 4.75, "rms_fermi_velocity_1e5_m_per_s": 6.4, "resistivity_times_mean_free_path_1e-16_ohm_m2": 15.3, "lowest_plasma_frequency_eV": 4.07, "highest_plasma_frequency_eV": 5.21, "resistivity_times_mean_free_path_along_best_axis_1e-16_ohm_m2": 12.3, "resistivity_times_mean_free_path_along_worst_axis_1e-16_ohm_m2": 21.7}, "ground_state": {"method": "r²SCAN", "program": "dft", "energy_above_hull_meV_per_atom": 125, "magnetic_order": "none"}, "notes_on_the_results": {"notes": ["The plasma frequency is 5.21 eV at 5° from [101], 4.90 along b and 4.07 at 17° from [10−1], with a root mean square of 4.75. On their own k-mesh, these sums have 0.48 states per eV and atom at the Fermi level.", "The resistivity times λ is 12.3 × 10⁻¹⁶ Ω m² at 12° from [101], 14.6 along b and 21.7 at 10° from [10−1], with a harmonic mean of 15.3.", "The remaining notes are on the crystal's structure and ground state.", "Another structure of this formula, one from Alexandria in space group Cmcm, lies 83 meV per atom below the crystal."]}, "run_times": {"this_property": ["r²SCAN single point with band energies, 8 runs (7 atoms, 288 k-points): from 10 s (bands at 134 k-points) to 29 s (bands at 1,016 k-points) on 16 vCPUs (Intel Xeon), summing to 3.0 min.", "BoltzTraP2, band interpolation and Boltzmann transport, 4 runs (7 atoms, 5 bands): from 6 s (134 irreducible k-points) to 35 s (2,732 irreducible k-points) on 4 vCPUs (AMD EPYC), summing to 58 s.", "Together these used 51 vCPU-minutes."]}}